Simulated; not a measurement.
{"material": "amorphous SiO₂/largely crystalline HfO₂ with an oxide layer of 75% Eu and 25% Pr", "family": "dipole layers between amorphous silica and largely crystalline hafnia", "design": {"dopant": "Eu", "codopant": "Pr", "share": 25}, "added_cations_1e14_per_cm2": {"Eu": 5.44, "Pr": 1.81}, "method": "Learned potentials made this structure. NEP89 quenched the two films, and PET-MAD relaxed them, and then, with every mass set to 25 u, melted the middle of the stack at 5000 K, held it at 3200 K for 4.5 ps, cooled it to 1400 K in 9 ps and then to 100 K, and relaxed it. r²SCAN in VASP at 420 eV (PAW, Γ point, dipole correction) then relaxed it for up to 12 steps, towards 0.12 eV/Å. Atoms tagged 0 stayed where the potentials put them, and those tagged 2 moved as one body. A threshold shift is the vacuum step of a blank, which is the same stack with a layer of HfO₂, less this stack's. The learned potential is poor for open 4f shells, so it melted Y in place of Eu, and only the DFT relaxation tells the two apart. There Eu is trivalent, with its 4f electrons held in the core, so their levels are left out of the gap. The learned potential is poor for open 4f shells, so it melted La in place of Pr, and only the DFT relaxation tells the two apart. There Pr is trivalent, with its 4f electrons held in the core, so their levels are left out of the gap. Our DFT code has no PAW file of Eu, Gd or Yb with 4f in the core, so VASP calculated these cells. The undoped ones are our DFT code's.", "check_against_measurements": "This method missed its check: for six elements, differences between mean shifts were 0.32 V off, where 0.25 was allowed and predicting no change gives 0.44. That supports a large change's direction, and not its size. The other quantities are unchecked. No measured shift was compared for Eu. No measured shift was compared for Pr.", "limits": "There is no silicon channel, gate metal or fixed charge, and the layer was put at the interface by hand. The potentials have no explicit long-range electrostatics. PET-MAD's energies favour large dipoles more than r²SCAN's do, so it probably exaggerates differences between layers. The slab's free faces can set its gap. The melt's height is fixed by an assumed volume for each oxide, which the added thickness mostly repeats.", "note": "This is one small glass. Its step scatters from glass to glass by 0.6 to 1.2 V, depending on the layer, so only the mean of many is a prediction. A state's shares are of its weight inside VASP's PAW spheres, and another division would give other shares.", "caution": "Some of these results are doubtful; see the notes after them.", "zero_of_the_shifts": "The blank only adds HfO₂ to HfO₂, which should shift nothing, yet its vacuum step lies 0.26 ± 0.05 V from that of the stack with no layer, for an unknown cause. So the zero of these shifts is unsure by about that much, and those from the blank were mostly more negative than the measured ones.", "threshold_shift_of_all_cells_V": {"mean": -0.383, "standard_error": 0.066, "cells": 128, "mean_from_the_stack_with_no_layer": -0.118}, "r2SCAN": {"vacuum_step_hafnia_less_silica_eV": -1.209, "slab_gap_eV": 4.173, "highest_filled_state_shares": {"Si": 0.0, "O": 0.9, "Hf": 0.04, "Pr": 0.0, "Eu": 0.06}, "lowest_empty_state_shares": {"Si": 0.0, "O": 0.16, "Hf": 0.83, "Pr": 0.0, "Eu": 0.01}, "threshold_shift_V": 0.588, "largest_force_left_eV_per_angstrom": 0.236, "dopants": {"Eu": {"effective_coordination_number": 5.36, "oxygen_bond_angstrom": 2.313, "share_of_its_oxygens_on_Si": 0.46, "share_of_its_oxygens_on_Hf": 0.54}, "Pr": {"effective_coordination_number": 5.34, "oxygen_bond_angstrom": 2.427, "share_of_its_oxygens_on_Si": 0.33, "share_of_its_oxygens_on_Hf": 0.58}}, "Si_O_Si_bridges": 42, "oxygens_on_one_Si": 12, "O_O_bonds": 0}, "structure_from_the_learned_potentials": {"cell_angstrom": [10.5, 10.5, 30.0], "elements": "Si O O Si Si O O O O Si O O O Si O Si O Si O O O O Si O Si Si Si Si O O Si O O O Si Si Si Si O O O O Si O O O Si O O O O O O O O Si O O O O O O O O O Si O Si O Si O Si O O O Hf O O Hf O Hf Hf Hf O O Hf Hf O Hf O O O Hf O Hf O O O O O Hf Hf O O Hf O Hf O O O O O O Hf Hf O O Hf O O O O O Hf O Hf O O O Hf O Hf O O O Hf Hf O O Hf O O O O Pr O O Pr Eu Eu O Eu O O O Eu Eu O O Eu O O O O", "tags": "01111010111010101101110001110011001101001000010100111111110111100010000121221121212121122221121111212221221111211112212212112222221221121211212111111111111111111111", "positions_angstrom": [[6.169, 8.598, 8.833], [0.707, 0.199, 11.998], [9.792, 3.234, 10.02], [9.647, 10.344, 11.595], [9.261, 5.173, 13.908], [3.147, 6.063, 7.074], [3.108, 5.418, 11.356], [7.966, 6.501, 6.33], [5.508, 8.182, 10.261], [8.189, 7.481, 12.582], [10.161, 0.22, 15.936], [3.481, 0.656, 8.494], [0.098, 6.112, 14.093], [1.668, 5.991, 7.764], [5.549, 6.076, 11.83], [1.436, 3.488, 6.465], [1.125, 1.63, 14.171], [1.529, 1.481, 12.613], [7.749, 8.847, 9.024], [2.216, 9.179, 13.974], [5.026, 1.134, 10.516], [1.776, 7.608, 11.722], [9.06, 3.06, 6.81], [9.16, 4.525, 7.455], [2.323, 1.757, 8.681], [10.424, 3.873, 11.358], [4.446, 4.914, 12.174], [1.838, 6.242, 10.824], [2.502, 4.258, 5.452], [5.231, 5.897, 5.674], [8.835, 7.908, 9.78], [9.445, 4.029, 12.706], [0.892, 1.212, 9.203], [1.892, 6.64, 9.244], [5.49, 7.682, 11.789], [1.438, 6.218, 14.996], [6.396, 6.218, 6.818], [2.686, 7.998, 13.011], [6.425, 4.864, 7.755], [9.197, 1.808, 7.844], [9.285, 8.48, 13.169], [5.918, 7.503, 7.673], [6.14, 3.351, 7.178], [2.119, 2.193, 7.129], [5.834, 2.175, 8.248], [2.956, 2.714, 9.846], [3.899, 4.96, 6.101], [6.735, 8.284, 12.726], [10.445, 3.09, 5.87], [4.702, 3.563, 6.429], [2.68, 6.679, 14.032], [3.11, 1.48, 12.251], [0.5, 5.351, 11.069], [1.023, 2.85, 11.903], [4.333, 4.659, 13.721], [3.958, 2.228, 11.071], [8.071, 6.148, 13.483], [9.076, 0.829, 10.405], [7.493, 2.953, 6.295], [4.834, 3.503, 11.481], [8.245, 7.028, 11.029], [9.776, 8.965, 10.614], [8.029, 2.844, 18.231], [9.209, 6.753, 8.662], [0.376, 6.528, 6.843], [5.028, 0.92, 8.912], [8.807, 0.406, 12.956], [9.854, 1.72, 9.326], [5.696, 10.062, 8.412], [9.309, 6.097, 7.213], [1.32, 4.409, 7.824], [6.302, 5.421, 17.445], [7.317, 10.06, 22.731], [7.171, 7.913, 18.966], [2.063, 2.325, 24.496], [5.567, 3.696, 23.021], [4.832, 6.387, 20.474], [6.165, 0.922, 20.046], [3.819, 6.28, 24.124], [4.046, 2.411, 18.941], [2.067, 3.695, 23.023], [8.814, 7.683, 17.685], [9.066, 8.946, 23.024], [8.184, 9.856, 18.024], [5.569, 5.134, 24.547], [7.425, 2.63, 20.264], [0.048, 7.341, 20.5], [7.315, 7.534, 22.539], [0.319, 6.281, 24.124], [0.314, 7.533, 22.539], [9.066, 7.576, 24.497], [5.788, 8.745, 20.913], [1.776, 9.94, 19.012], [5.568, 10.384, 24.546], [9.138, 1.078, 17.618], [8.723, 8.321, 15.852], [9.024, 8.892, 20.947], [9.124, 3.437, 20.941], [2.064, 7.574, 24.499], [2.989, 7.903, 18.434], [2.066, 8.945, 23.025], [7.318, 6.281, 24.123], [3.811, 7.533, 22.54], [6.395, 5.152, 19.075], [0.317, 1.032, 24.121], [0.317, 10.059, 22.733], [0.478, 2.485, 20.269], [5.257, 6.474, 16.747], [2.07, 3.539, 20.924], [8.904, 6.295, 20.211], [0.313, 2.283, 22.537], [1.998, 0.958, 20.433], [10.221, 6.121, 17.577], [9.367, 4.279, 17.394], [6.898, 6.672, 20.457], [9.067, 10.384, 24.547], [3.81, 2.283, 22.538], [1.733, 6.284, 17.988], [0.318, 4.81, 22.734], [2.067, 10.383, 24.548], [1.594, 6.176, 19.962], [5.564, 2.326, 24.492], [1.939, 8.72, 20.87], [3.842, 8.094, 20.34], [2.07, 5.133, 24.548], [3.817, 1.032, 24.122], [9.064, 2.326, 24.493], [3.817, 4.809, 22.733], [5.564, 7.576, 24.495], [9.067, 3.697, 23.021], [0.165, 8.429, 18.737], [7.318, 1.032, 24.12], [3.816, 10.059, 22.734], [10.149, 2.633, 16.506], [1.75, 4.937, 15.873], [5.566, 8.947, 23.022], [4.055, 1.331, 20.505], [7.312, 2.285, 22.536], [5.575, 3.371, 20.951], [7.526, 9.841, 19.968], [9.068, 5.134, 24.547], [0.247, 3.76, 18.763], [7.318, 4.812, 22.731], [3.875, 10.024, 19.558], [3.89, 8.555, 16.229], [4.213, 8.268, 12.574], [8.969, 4.286, 15.191], [5.507, 1.654, 17.075], [9.354, 2.085, 14.494], [7.45, 9.783, 14.779], [7.74, 1.245, 15.783], [4.015, 4.535, 15.797], [3.695, 2.393, 16.039], [2.5, 10.26, 17.132], [7.854, 5.863, 17.16], [0.17, 9.024, 14.812], [1.68, 1.646, 16.375], [5.934, 3.978, 16.76], [0.501, 1.024, 18.479], [3.842, 4.505, 19.925], [8.753, 1.036, 19.92], [3.222, 5.039, 17.96], [5.579, 9.92, 15.807], [1.387, 7.482, 16.056]]}, "structure_after_r2SCAN": {"cell_angstrom": [10.5, 10.5, 30.0], "elements": "Si O O Si Si O O O O Si O O O Si O Si O Si O O O O Si O Si Si Si Si O O Si O O O Si Si Si Si O O O O Si O O O Si O O O O O O O O Si O O O O O O O O O Si O Si O Si O Si O O O Hf O O Hf O Hf Hf Hf O O Hf Hf O Hf O O O Hf O Hf O O O O O Hf Hf O O Hf O Hf O O O O O O Hf Hf O O Hf O O O O O Hf O Hf O O O Hf O Hf O O O Hf Hf O O Hf O O O O Pr O O Pr Eu Eu O Eu O O O Eu Eu O O Eu O O O O", "tags": "01111010111010101101110001110011001101001000010100111111110111100010000121221121212121122221121111212221221111211112212212112222221221121211212111111111111111111111", "positions_angstrom": [[6.169, 8.598, 8.833], [0.724, 0.137, 11.859], [9.785, 3.201, 10.023], [9.666, 10.265, 11.471], [9.019, 4.924, 13.87], [3.147, 6.063, 7.074], [3.125, 5.349, 11.271], [7.966, 6.501, 6.33], [5.463, 8.229, 10.242], [8.094, 7.279, 12.569], [9.647, -0.24, 15.729], [3.481, 0.656, 8.494], [-0.14, 5.847, 14.07], [1.668, 5.991, 7.764], [5.589, 5.986, 11.52], [1.436, 3.488, 6.465], [1.006, 1.308, 14.179], [1.479, 1.363, 12.63], [7.749, 8.847, 9.024], [2.25, 8.797, 14.115], [4.997, 1.086, 10.52], [1.71, 7.536, 11.679], [9.06, 3.06, 6.81], [9.16, 4.525, 7.455], [2.323, 1.757, 8.681], [10.391, 3.8, 11.387], [4.509, 4.891, 12.05], [1.82, 6.166, 10.8], [2.502, 4.258, 5.452], [5.231, 5.897, 5.674], [8.81, 7.866, 9.778], [9.281, 3.872, 12.615], [0.892, 1.212, 9.203], [1.892, 6.64, 9.244], [5.453, 7.576, 11.705], [1.312, 5.647, 14.761], [6.396, 6.218, 6.818], [2.626, 7.714, 13.0], [6.425, 4.864, 7.755], [9.197, 1.808, 7.844], [9.183, 8.196, 13.268], [5.918, 7.503, 7.673], [6.14, 3.351, 7.178], [2.119, 2.193, 7.129], [5.834, 2.175, 8.248], [2.942, 2.695, 9.868], [3.899, 4.96, 6.101], [6.666, 8.128, 12.687], [10.445, 3.09, 5.87], [4.702, 3.563, 6.429], [2.467, 6.269, 13.794], [3.07, 1.434, 12.277], [0.505, 5.257, 11.089], [0.959, 2.78, 12.011], [4.567, 4.804, 13.619], [3.924, 2.165, 11.093], [7.85, 5.914, 13.41], [9.071, 0.741, 10.3], [7.493, 2.953, 6.295], [4.834, 3.411, 11.499], [8.216, 6.946, 10.992], [9.801, 8.857, 10.605], [7.751, 2.343, 18.106], [9.209, 6.753, 8.662], [0.376, 6.528, 6.843], [5.028, 0.92, 8.912], [8.765, 0.152, 12.782], [9.854, 1.72, 9.326], [5.696, 10.062, 8.412], [9.309, 6.097, 7.213], [1.32, 4.409, 7.824], [6.056, 4.941, 17.446], [6.966, 9.496, 22.55], [6.837, 7.466, 18.818], [1.712, 1.761, 24.316], [5.216, 3.132, 22.84], [4.564, 5.936, 20.238], [5.832, 0.466, 19.628], [3.468, 5.716, 23.943], [3.52, 1.881, 18.667], [1.715, 3.131, 22.843], [8.566, 7.152, 17.676], [8.715, 8.382, 22.843], [7.968, 9.392, 17.906], [5.218, 4.57, 24.367], [7.086, 2.165, 20.081], [-0.208, 6.849, 20.346], [6.964, 6.97, 22.359], [-0.032, 5.717, 23.943], [-0.037, 6.969, 22.359], [8.715, 7.012, 24.316], [5.468, 8.286, 20.761], [1.49, 9.46, 18.857], [5.217, 9.82, 24.366], [8.873, 0.638, 17.452], [8.628, 7.75, 15.87], [8.683, 8.356, 20.768], [8.763, 2.962, 20.789], [1.712, 7.01, 24.318], [2.719, 7.467, 18.315], [1.715, 8.381, 22.844], [6.967, 5.717, 23.942], [3.46, 6.969, 22.36], [6.217, 4.592, 19.073], [-0.034, 0.468, 23.941], [-0.035, 9.495, 22.553], [0.117, 1.917, 20.137], [4.986, 6.011, 16.824], [1.716, 2.994, 20.785], [8.645, 5.884, 19.868], [-0.038, 1.719, 22.357], [1.688, 0.449, 20.297], [10.018, 5.595, 17.386], [9.086, 3.81, 17.292], [6.615, 6.229, 20.302], [8.715, 9.82, 24.366], [3.459, 1.719, 22.357], [1.45, 5.887, 17.876], [-0.033, 4.246, 22.553], [1.716, 9.819, 24.367], [1.364, 5.697, 19.861], [5.213, 1.762, 24.312], [1.606, 8.22, 20.715], [3.541, 7.623, 20.203], [1.718, 4.569, 24.368], [3.466, 0.468, 23.941], [8.713, 1.762, 24.312], [3.466, 4.245, 22.553], [5.213, 7.012, 24.314], [8.716, 3.133, 22.841], [-0.05, 7.892, 18.568], [6.966, 0.468, 23.939], [3.465, 9.495, 22.553], [9.908, 2.19, 16.416], [1.59, 4.172, 15.259], [5.215, 8.383, 22.842], [3.73, 0.884, 20.282], [6.961, 1.721, 22.356], [5.143, 2.739, 20.757], [7.21, 9.392, 19.799], [8.717, 4.57, 24.366], [-0.07, 3.215, 18.669], [6.966, 4.248, 22.551], [3.554, 9.546, 19.414], [3.695, 8.137, 16.175], [4.154, 7.965, 12.567], [8.739, 3.974, 15.117], [5.36, 1.193, 16.95], [9.157, 1.758, 14.344], [7.397, 9.369, 14.851], [7.457, 0.954, 15.706], [3.901, 4.131, 15.546], [3.653, 1.939, 15.712], [2.102, 9.796, 16.952], [7.598, 5.384, 17.135], [0.12, 8.542, 14.911], [1.635, 1.491, 16.415], [5.709, 3.529, 16.728], [0.162, 0.497, 18.386], [3.43, 4.037, 19.726], [8.413, 0.567, 19.885], [2.757, 4.5, 17.675], [5.436, 9.49, 15.888], [1.409, 6.796, 15.962]]}, "notes_on_the_results": {"known_limit": "Where our DFT code holds a lanthanide's 4f shell in the core, it uses pslibrary's PAW files with an added f projector. That projector was set by agreement with VASP, so a repeat in VASP isn't wholly independent. "}, "run_times": ["melt and quench of 2 cells with the learned potential PET-MAD, 64 runs (164 atoms): 2,054 to 5,279 s each on 4 vCPUs (AMD EPYC, Intel Xeon).", "r²SCAN relaxation in VASP, 128 runs (164 atoms): 1,186 to 5,922 s each on 16 vCPUs (AMD EPYC, Intel Xeon).", "HSE06 single point in VASP, 4 runs (164 atoms): 1,214 to 2,394 s each on 16 vCPUs (AMD EPYC)."]}